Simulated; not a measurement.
{"property": "core-level binding energies and their shifts (XPS)", "surface": "bare NiSi(010), in the setting Pnma, whose b is the shortest axis", "species": "TiI4 (titanium tetraiodide), adsorbed whole. Its Ti is bonded to 4 Ni and 3 Si of the surface; 2 of its I are each bonded to 1 Ni of the surface; 1 of its I is bonded to 2 Ni of the surface; 1 of its I is bonded to 1 Si of the surface.", "series": ["Core levels after adsorption of compounds of Ti on bare NiSi(010), in the setting Pnma, whose b is the shortest axis, changing the ligands", "Core levels after adsorption of the compounds MI4 on bare NiSi(010), in the setting Pnma, whose b is the shortest axis, changing the central atom M", "Core levels after adsorption of TiI4 on bare silicides and aluminides, changing the compound"], "slab": "The slab was cut from the bulk crystal, with 5 atomic layers. The lowest 2 are held at the bulk's places. Here its cell has 40 Ni, 40 Si, Ti and 4 I in all, on 1.13 nm², which makes 0.89 of the added species per nm². This five-layer slab takes a (1×2) distortion of up to 0.5 Å, which is calculated and not a measured one, and an adsorbate can change it. The clean face is metastable, as a rearranged form of a slab of 80 atoms lies about 0.1 eV lower in r²SCAN+rVV10.", "definition": "A binding energy is the energy that takes one electron out of that atom's core shell, with the other electrons relaxed and the nuclei held, as in the main line of an X-ray photoelectron spectrum (XPS). It counts from the Fermi level. For a shift from a gas, the clean face's work function is added. A shift is this line less the other, so that a positive one is a higher binding energy. Its initial-state part is the change in the depth of the shell's Kohn–Sham level without a hole, and its final-state part is the rest, which is negative where the hole is better screened. Satellites, multiplets and vibrations are left out.", "method": "Plane-wave PAW DFT in VASP 6.6.1, in r²SCAN, RPBE and PBEsol, all on that one structure, with a cutoff of 450 eV, real-space projectors, Gaussian smearing of 0.15 eV, a shifted 3×3 mesh, and the Coulomb kernel cut off across the vacuum. The PAW files are Ni, Si_GW, Ti_sv and I. Each energy is the difference of two self-consistent total energies, with and without the hole (ΔSCF). The hole is spherical and has no spin, and the rest of the core is frozen. The runs have no spin. The electron goes to the Fermi level. Our own classical correction, for a charge and its mirror image with the calculated dipole, takes out the repulsion of the hole's periodic images. Charges are Bader's, from critic2, and count the hole's own. They're only a rough guide to a shift, since a hole makes its atom's basin swell, and the border between two atoms of one element moves easily. So a species' gain of Bader electrons overstates what the hole draws from the slab, most of all where its atom is bonded to the surface. A bond here is a distance within about 0.4 Å of the sum of two covalent radii.", "scale": "The calculation gives only differences, so each functional is made to match one measured line of each element, which no shift depends on: Ti 2p3/2 at 453.8 eV from the Fermi level in titanium (as given by the X-Ray Data Booklet); I 3d5/2 at 627.56 eV in HI gas (as given by Beach, 1985); Ni 2p3/2 at 852.8 eV from the Fermi level in NiAl (as given by Hsu et al., 1988); Si 2p3/2 at 107.1 eV in SiH4 gas (our estimate from the 107.3 eV that Ozaki et al., 2016 give for Si 2p, which we take for the doublet's centre).", "known_errors": "Our lab check was on faces of metals, clean and with atoms or small molecules. r²SCAN missed 19 measured shifts of the substrate's own top atoms by 0.07 eV on average, or 20% of their mean size (RPBE by 0.06 eV and PBEsol by 0.06 eV), and by 0.1 at most, and had the right sign in 15 of the 15 of 0.2 eV or more. It missed 34 binding energies by 0.20 eV on average, or 0.05% (RPBE by 0.26 eV and PBEsol by 0.27 eV), and by 0.7 at most. In a change of those from one species or surface to another it missed by 0.29 eV, or 23% of the changes' mean size. That met our own marks. It had no case like this one, with such a species on this sort of substrate, so these values' errors may be larger. A transition metal's own line in a compound is less sure: r²SCAN missed 6 measured shifts of Ti, Cr, Fe and Co between gases by 0.45 eV on average, or 18% (HSE06 by 0.30 eV). The scale of Ti and Ni is set in a metallic crystal, and carries over to other materials less well. On such scales r²SCAN's binding energies of gases were off from measurements by -0.1 to +0.1 eV for Sn, -1.2 to -0.3 eV for Ti, -1.1 to -0.3 eV for Cr, +0.3 to +0.4 eV for Fe and +0.2 to +0.9 eV for Co (at most 0.3%), and no other element was tested. A distance between such a line and another element's has that error too, and shifts between like compounds should be surer. On the molecules by which we chose the PAW files, r²SCAN's shifts differed on average from those of all-electron PySCF, whose whole core relaxes, by 0.09 eV for Ti (3%; 3 molecules; 0.10 eV in the final-state part alone), 0.05 eV for I (1%; 3 molecules; 0.32 eV in the final-state part alone), 0.08 eV for Ni (8%; 3 molecules; 0.23 eV in the final-state part alone) and 0.18 eV for Si (7%; 6 molecules; 0.11 eV in the final-state part alone). In tests on Al, Cu or Ru, a line moved by 0.02 eV on average and 0.07 at most with the holes twice as far apart, at the same coverage (6 holes, in PBEsol); by 0.01 eV on average and 0.02 at most with a finer k-mesh (6 holes, in PBEsol); by 0.04 eV on average and 0.14 at most with a cutoff of 600 eV and exact projectors (6 holes, in r²SCAN). At the top of a tall species the holes' distance moved one by 0.11 eV. No thicker slab of a metal was tested. No shift of a surface species from a free molecule was checked against measurements, and such a one also has the error of the face's vacuum level. The lines are for this coverage, and include the field of the species in the other cells. In three PBEsol tests outside metals, a quarter of the coverage moved a line by 0.14 to 0.37 eV, or 14 to 27% of the species' change to the vacuum level. A line also depends on its structure: bonds 0.02 Å shorter moved one molecule's Hf 4f by 0.22 eV.", "doubts_on_the_structure": ["It counts as whole, but has 1 I–Ti bond stretched by over 18%, and so has gone part of the way to a reaction."], "not_calculated": "The lines of 3 further sorts of atom in or beside the species.", "substrate": {"about": "Its own lines are of a hole in a supercell of 96 atoms of the bulk crystal, at the slab's calculated lattice. The scales' crystals have lattices of their own, so even a pure metal's line can differ a little from the one that sets its scale.", "binding_energy_eV": {"Ni 2p3/2": {"r²SCAN": 853.74, "RPBE": 853.68, "PBEsol": 853.66}, "Si 2p3/2": {"r²SCAN": 99.57, "RPBE": 99.68, "PBEsol": 99.77}}, "clean_face's_work_function_eV": {"r²SCAN": 4.72, "RPBE": 4.54, "PBEsol": 4.73}, "work_function_with_the_species_in_r²SCAN_eV": 4.83}, "lines": [{"line": "Ti 2p3/2", "atom": "Ti1", "which_is": "Ti in TiI4, bonded to 4 I, and to 3 Si and 4 Ni of the surface", "atoms_like_it_with_itself": 1, "bond_lengths_ang": {"I": [2.81, 2.94, 2.94, 3.12], "surface Si": [2.5, 2.65, 2.95], "surface Ni": [2.68, 3.16, 3.19, 3.2]}, "height_over_the_clean_face's_outermost_heavy_atom_ang": 1.3, "doubt": "So cases with and without spin compare poorly.", "binding_energy_eV": {"RPBE": 454.46, "PBEsol": 454.45}, "shifts": [{"from": "free TiI4's Ti bonded to 4 I", "eV": {"RPBE": -3.78, "PBEsol": -3.64}, "initial-state_part_in_r²SCAN_eV": -1.14, "final-state_part_in_r²SCAN_eV": -2.78}], "in_r²SCAN": {"bader_charge_without_and_with_the_hole_e": [1.42, 1.03], "species'_gain_of_bader_electrons_with_the_hole": 1.27, "correction_for_the_hole's_images_already_included_eV": 0.0}}, {"line": "I 3d5/2", "atom": "I2", "which_is": "I in TiI4, bonded to Ti, and to Si of the surface", "atoms_like_it_with_itself": 1, "bond_lengths_ang": {"Ti": [2.94], "surface Si": [2.75]}, "height_over_the_clean_face's_outermost_heavy_atom_ang": 2.3, "binding_energy_eV": {"r²SCAN": 619.18, "RPBE": 619.27, "PBEsol": 619.29}, "shifts": [{"from": "free TiI4's I bonded to Ti", "eV": {"r²SCAN": -2.25, "RPBE": -2.27, "PBEsol": -2.15}, "initial-state_part_in_r²SCAN_eV": 0.14, "final-state_part_in_r²SCAN_eV": -2.39}], "in_r²SCAN": {"bader_charge_without_and_with_the_hole_e": [-0.41, -0.01], "species'_gain_of_bader_electrons_with_the_hole": 0.7, "correction_for_the_hole's_images_already_included_eV": -0.01}}, {"line": "I 3d5/2", "atom": "I3", "which_is": "I in TiI4, bonded to Ti, and to Ni of the surface", "atoms_like_it_with_itself": 2, "bond_lengths_ang": {"Ti": [2.81], "surface Ni": [2.6]}, "height_over_the_clean_face's_outermost_heavy_atom_ang": 2.8, "binding_energy_eV": {"r²SCAN": 619.08, "RPBE": 619.2, "PBEsol": 619.21}, "shifts": [{"from": "free TiI4's I bonded to Ti", "eV": {"r²SCAN": -2.35, "RPBE": -2.34, "PBEsol": -2.23}, "initial-state_part_in_r²SCAN_eV": -0.33, "final-state_part_in_r²SCAN_eV": -2.02}], "in_r²SCAN": {"bader_charge_without_and_with_the_hole_e": [-0.43, 0.01], "species'_gain_of_bader_electrons_with_the_hole": 0.75, "range_of_the_like_atoms'_initial-state_shifts_from_this_one_eV": [0.0, 0.21], "correction_for_the_hole's_images_already_included_eV": -0.02}}, {"line": "I 3d5/2", "atom": "I4", "which_is": "I in TiI4, bonded to Ti, and to 2 Ni of the surface", "atoms_like_it_with_itself": 1, "bond_lengths_ang": {"Ti": [3.12], "surface Ni": [2.66, 2.7]}, "height_over_the_clean_face's_outermost_heavy_atom_ang": 2.4, "binding_energy_eV": {"r²SCAN": 619.49, "RPBE": 619.57, "PBEsol": 619.59}, "shifts": [{"from": "free TiI4's I bonded to Ti", "eV": {"r²SCAN": -1.94, "RPBE": -1.97, "PBEsol": -1.85}, "initial-state_part_in_r²SCAN_eV": 0.53, "final-state_part_in_r²SCAN_eV": -2.47}], "in_r²SCAN": {"bader_charge_without_and_with_the_hole_e": [-0.31, 0.02], "species'_gain_of_bader_electrons_with_the_hole": 0.77, "correction_for_the_hole's_images_already_included_eV": 0.0}}, {"line": "Ni 2p3/2", "atom": "Ni5", "which_is": "surface Ni bonded to 4 Si, and to I and Ti of the species", "atoms_like_it_with_itself": 1, "bond_lengths_ang": {"Si": [2.26, 2.28, 2.33, 2.38], "species I": [2.6], "species Ti": [2.68]}, "height_over_the_clean_face's_outermost_heavy_atom_ang": 0.2, "binding_energy_eV": {"r²SCAN": 853.11, "RPBE": 853.07, "PBEsol": 853.07}, "shifts": [{"from": "the substrate's own line", "eV": {"r²SCAN": -0.63, "RPBE": -0.61, "PBEsol": -0.6}, "initial-state_part_in_r²SCAN_eV": -0.55, "final-state_part_in_r²SCAN_eV": -0.08}], "in_r²SCAN": {"bader_charge_without_and_with_the_hole_e": [-0.52, -0.12], "correction_for_the_hole's_images_already_included_eV": 0.0}}, {"line": "Si 2p3/2", "atom": "Si6", "which_is": "surface Si bonded to 4 Ni and Si, and to Ti and I of the species", "atoms_like_it_with_itself": 1, "bond_lengths_ang": {"Ni": [2.26, 2.35, 2.38, 2.44], "Si": [2.44], "species Ti": [2.65], "species I": [2.75]}, "height_over_the_clean_face's_outermost_heavy_atom_ang": 0.0, "binding_energy_eV": {"r²SCAN": 99.48, "RPBE": 99.57, "PBEsol": 99.68}, "shifts": [{"from": "the substrate's own line", "eV": {"r²SCAN": -0.09, "RPBE": -0.1, "PBEsol": -0.09}, "initial-state_part_in_r²SCAN_eV": -0.02, "final-state_part_in_r²SCAN_eV": -0.07}], "in_r²SCAN": {"bader_charge_without_and_with_the_hole_e": [0.25, -0.51], "correction_for_the_hole's_images_already_included_eV": 0.0}}, {"line": "Ni 2p3/2", "atom": "Ni7", "which_is": "surface Ni bonded to 5 Si, and to I and Ti of the species", "atoms_like_it_with_itself": 1, "bond_lengths_ang": {"Si": [2.33, 2.34, 2.36, 2.54, 2.66], "species I": [2.7], "species Ti": [3.2]}, "height_over_the_clean_face's_outermost_heavy_atom_ang": 0.0, "binding_energy_eV": {"r²SCAN": 852.71, "RPBE": 852.71, "PBEsol": 852.72}, "shifts": [{"from": "the substrate's own line", "eV": {"r²SCAN": -1.03, "RPBE": -0.97, "PBEsol": -0.95}, "initial-state_part_in_r²SCAN_eV": -0.83, "final-state_part_in_r²SCAN_eV": -0.2}], "in_r²SCAN": {"bader_charge_without_and_with_the_hole_e": [-0.19, 0.14], "correction_for_the_hole's_images_already_included_eV": 0.0}}, {"line": "Ni 2p3/2", "atom": "Ni8", "which_is": "surface Ni bonded to 6 Si, and to Ti of the species", "atoms_like_it_with_itself": 2, "bond_lengths_ang": {"Si": [2.3, 2.32, 2.32, 2.42, 2.44, 2.48], "species Ti": [3.16]}, "height_over_the_clean_face's_outermost_heavy_atom_ang": -1.5, "binding_energy_eV": {"r²SCAN": 853.31, "RPBE": 853.27, "PBEsol": 853.26}, "shifts": [{"from": "the substrate's own line", "eV": {"r²SCAN": -0.43, "RPBE": -0.41, "PBEsol": -0.4}, "initial-state_part_in_r²SCAN_eV": -0.38, "final-state_part_in_r²SCAN_eV": -0.05}], "in_r²SCAN": {"bader_charge_without_and_with_the_hole_e": [-0.45, -0.06], "range_of_the_like_atoms'_initial-state_shifts_from_this_one_eV": [0.0, 0.12], "correction_for_the_hole's_images_already_included_eV": 0.0}}], "agreement_of_the_functionals": {"shifts_whose_sign_they_agree_on": 7, "shifts_whose_sign_they_disagree_on": 0, "other_shifts_within_0.1_eV_of_zero_in_one_or_more": 1, "their_mean_span": "0.10 eV, or 6% of the shifts' mean size"}, "clean_face's_top_atoms'_binding_energies_in_r²SCAN_eV": ["Si bonded to 4 Ni and Si, 0.0 Å deep: 98.99", "Ni bonded to 4 Si, 0.0 Å deep: 852.90", "Si bonded to 5 Ni, 0.0 Å deep: 99.49", "Ni bonded to 5 Si, 0.1 Å deep: 852.82", "Ni bonded to 6 Si, 1.4 Å deep: 853.49", "Si bonded to 6 Ni and Si, 1.7 Å deep: 99.35", "Ni bonded to 6 Si, 2.0 Å deep: 853.55"], "structure": {"about": "In Å, with z along the outward normal. The atoms with lines are numbered, and the rest of the species and the slab's nearest atoms follow.", "cell_ang": [[10.179, 0.0, 0.0], [0.0, 11.095, 0.0], [0.0, 0.0, 20.0]], "atoms": ["Ti1 0.00 0.00 0.00", "I2 2.10 1.79 1.00", "I3 1.47 -1.86 1.50", "I4 -2.21 -1.95 1.04", "Ni5 1.43 -1.98 -1.10", "Si6 0.64 2.22 -1.29", "Ni7 -1.09 -2.72 -1.29", "Ni8 -0.96 1.14 -2.78", "I -1.73 2.15 1.02", "Ni -1.14 3.61 -1.18", "Si 3.12 -0.52 -1.42", "Si 2.34 -2.91 -2.97", "Si -1.93 0.01 -4.54", "Si -2.56 2.82 -2.79", "Si -2.04 -0.37 -1.39", "Si -0.03 -1.16 -2.71", "Si -2.70 -2.87 -2.98", "Si 0.70 -4.23 -1.37", "Ni 1.45 4.43 -1.43", "Ni 1.53 0.56 -2.75", "Si 0.60 1.69 -4.55", "Si 2.46 2.79 -2.81", "Ni -1.00 -4.35 -3.24", "Ni -3.57 0.60 -2.76", "Ni -3.65 -1.96 -1.19", "Si -1.85 -5.27 -1.35", "Ni 4.00 -2.65 -1.46", "Ni -1.08 3.22 -4.59", "Si -0.18 4.60 -2.97", "Ni -1.11 -2.17 -4.58", "Ni -0.99 1.20 -6.27", "Ni 3.96 3.61 -1.33", "Ni 1.44 -1.50 -4.57"]}, "run_times": ["the ground state of a slab in VASP, in PBEsol and then RPBE and then r²SCAN (85 atoms): 1,208 s on 16 vCPUs (Intel Xeon).", "a core hole of a slab in VASP, in PBEsol and then RPBE and then r²SCAN, 8 runs (85 atoms): 1,070 to 2,372 s each on 16 vCPUs (AMD EPYC, Intel Xeon)."]}